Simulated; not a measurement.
{"material": "amorphous SiO₂/largely crystalline HfO₂ with an oxide layer of 75% Zr and 25% Pm", "family": "dipole layers between amorphous silica and largely crystalline hafnia", "design": {"dopant": "Zr", "codopant": "Pm", "share": 25}, "added_cations_1e14_per_cm2": {"Pm": 1.81, "Zr": 5.44}, "method": "Learned potentials made this structure. NEP89 quenched the two films, and PET-MAD relaxed them, and then, with every mass set to 25 u, melted the middle of the stack at 5000 K, held it at 3200 K for 4.5 ps, cooled it to 1400 K in 9 ps and then to 100 K, and relaxed it. r²SCAN in our DFT code at 500 eV (PAW, Γ point, dipole correction) then relaxed it for up to 12 steps, towards 0.12 eV/Å. Atoms tagged 0 stayed where the potentials put them, and those tagged 2 moved as one body. The undoped stacks' and crystalline oxides' values were calculated beforehand in our DFT code, with the same PAW files. A threshold shift is the vacuum step of a blank, which is the same stack with a layer of HfO₂, less this stack's. The learned potential is poor for open 4f shells, so it melted La in place of Pm, and only the DFT relaxation tells the two apart. There Pm is trivalent, with its 4f electrons held in the core, so their levels are left out of the gap.", "check_against_measurements": "This method missed its check: for six elements, differences between mean shifts were 0.32 V off, where 0.25 was allowed and predicting no change gives 0.44. That supports a large change's direction, and not its size. The other quantities are unchecked. No measured shift was compared for Pm. No measured shift was compared for Zr.", "limits": "There is no silicon channel, gate metal or fixed charge, and the layer was put at the interface by hand. The potentials have no explicit long-range electrostatics. PET-MAD's energies favour large dipoles more than r²SCAN's do, so it probably exaggerates differences between layers. The slab's free faces can set its gap. The melt's height is fixed by an assumed volume for each oxide, which the added thickness mostly repeats.", "note": "This is one small glass. Its step scatters from glass to glass by 0.6 to 1.2 V, depending on the layer, so only the mean of many is a prediction. A state's shares are as our DFT code divides it among the atoms, and another division would give other shares.", "caution": "Some of these results are doubtful; see the notes after them.", "zero_of_the_shifts": "The blank only adds HfO₂ to HfO₂, which should shift nothing, yet its vacuum step lies 0.26 ± 0.05 V from that of the stack with no layer, for an unknown cause. So the zero of these shifts is unsure by about that much, and those from the blank were mostly more negative than the measured ones. This layer's mean shift is negative from the blank and positive from the stack with no layer, so the calculation doesn't show which way it moves a threshold.", "threshold_shift_of_all_cells_V": {"mean": -0.224, "standard_error": 0.069, "cells": 126, "mean_from_the_stack_with_no_layer": 0.037}, "r2SCAN": {"vacuum_step_hafnia_less_silica_eV": -1.278, "slab_gap_eV": 4.15, "highest_filled_state_shares": {"Si": 0.01, "O": 0.94, "Hf": 0.0, "Zr": 0.03, "Pm": 0.02}, "lowest_empty_state_shares": {"Si": 0.01, "O": 0.34, "Hf": 0.06, "Zr": 0.56, "Pm": 0.02}, "threshold_shift_V": -0.14, "largest_force_left_eV_per_angstrom": 0.078, "dopants": {"Pm": {"effective_coordination_number": 5.74, "oxygen_bond_angstrom": 2.421, "share_of_its_oxygens_on_Si": 0.38, "share_of_its_oxygens_on_Hf": 0.54}, "Zr": {"effective_coordination_number": 5.7, "oxygen_bond_angstrom": 2.11, "share_of_its_oxygens_on_Si": 0.52, "share_of_its_oxygens_on_Hf": 0.45}}, "Si_O_Si_bridges": 39, "oxygens_on_one_Si": 18, "O_O_bonds": 0}, "structure_from_the_learned_potentials": {"cell_angstrom": [10.5, 10.5, 29.0], "elements": "Si O O Si Si Si Si O O Si Si O Si O O O O O O Si O O Si O O O O Si O Si O Si O O O O O O Si O O O Si O Si O Si Si O Si O Si Si O O Si O O O O O O O Si O Si O O O O O O O O O Hf Hf Hf O O O Hf O Hf O Hf O Hf Hf Hf O O O Hf O O Hf Hf O O Hf Hf O O O Hf O O Hf O O Hf O O O O O Hf Hf O O Hf O O Hf O O Hf Hf O O O O O O O O O O O Hf O O O O Zr O O O Pm O O Pm O O O O O O O O Zr Zr Zr Zr Zr O", "tags": "00011000001101010111011001100101111101110100111110001101111001001010101012121222221222212211211211212121112211121121212211221222211121121121112211111111111111111111111", "positions_angstrom": [[0.76, 0.581, 5.758], [4.452, 4.374, 7.924], [8.65, 3.185, 6.647], [5.749, 4.87, 12.709], [9.839, 5.476, 10.033], [4.683, 7.5, 6.457], [5.706, 1.906, 5.85], [0.191, 9.733, 6.465], [2.17, 0.05, 5.106], [8.631, 1.666, 6.058], [7.156, 6.76, 10.617], [4.166, 7.104, 10.289], [9.533, 9.768, 7.607], [1.279, 9.775, 13.77], [4.379, 6.017, 5.845], [0.443, 4.697, 10.91], [1.183, 1.844, 6.683], [1.783, 0.309, 11.446], [8.541, 5.941, 10.937], [9.048, 0.734, 14.26], [5.341, 3.475, 5.586], [5.758, 10.079, 9.086], [9.334, 5.963, 15.753], [3.704, 10.429, 7.361], [3.813, 7.754, 7.813], [3.948, 1.365, 12.352], [10.325, 6.951, 9.494], [9.352, 4.511, 7.251], [2.787, 3.875, 5.947], [1.923, 4.746, 11.564], [4.206, 8.718, 5.467], [2.308, 9.017, 14.781], [10.223, 9.662, 9.075], [2.087, 6.267, 12.127], [10.221, 1.631, 15.001], [8.687, 9.991, 15.232], [7.197, 1.58, 5.308], [6.863, 8.354, 10.881], [3.131, 4.454, 8.96], [5.976, 3.514, 11.855], [8.646, 0.603, 7.3], [6.081, 6.054, 11.61], [1.56, 3.396, 6.895], [2.054, 3.38, 8.44], [3.09, 7.313, 9.144], [1.875, 3.933, 12.985], [0.395, 8.422, 9.889], [3.392, 0.472, 11.125], [1.977, 8.412, 9.563], [7.62, 7.162, 7.606], [9.89, 1.242, 5.065], [4.726, 0.668, 8.391], [5.928, 9.661, 10.655], [3.145, 4.23, 10.586], [8.622, 8.436, 7.603], [0.581, 10.061, 12.336], [7.023, 6.652, 9.017], [3.8, 1.146, 9.679], [4.27, 5.401, 13.196], [9.582, 4.357, 8.847], [0.354, 4.46, 6.616], [0.17, 8.764, 11.467], [4.675, 0.869, 5.131], [4.265, 4.461, 6.3], [9.742, 0.375, 12.786], [3.661, 10.243, 5.735], [2.393, 5.891, 8.785], [8.454, 5.859, 7.022], [2.995, 10.19, 17.938], [5.608, 1.663, 7.468], [7.703, 1.703, 14.032], [6.298, 7.531, 6.719], [4.918, 5.201, 20.248], [6.828, 1.609, 23.933], [5.438, 10.458, 18.454], [5.39, 1.608, 22.407], [9.867, 3.124, 16.245], [0.146, 5.103, 22.403], [6.503, 10.356, 22.12], [9.273, 5.102, 23.871], [3.977, 6.863, 21.928], [0.14, 1.607, 22.404], [6.014, 9.017, 16.303], [5.388, 8.609, 22.413], [3.975, 10.361, 21.925], [7.976, 10.356, 23.505], [9.235, 3.347, 21.92], [3.731, 7.069, 19.803], [7.978, 6.855, 23.505], [7.979, 3.352, 23.503], [0.135, 1.656, 20.314], [8.12, 7.018, 15.791], [4.017, 8.613, 23.885], [4.204, 3.223, 19.85], [5.792, 3.373, 18.661], [9.228, 6.857, 21.92], [4.014, 10.246, 19.836], [9.364, 6.744, 19.301], [1.576, 8.608, 23.932], [0.02, 5.141, 20.226], [2.726, 6.857, 23.51], [9.456, 0.051, 19.747], [6.512, 3.356, 22.112], [3.524, 10.09, 14.919], [2.773, 3.786, 18.528], [6.733, 1.531, 18.486], [1.262, 3.355, 22.112], [6.834, 5.104, 23.933], [1.827, 1.615, 18.216], [0.279, 3.074, 18.071], [1.168, 3.99, 15.615], [2.728, 3.355, 23.506], [2.883, 1.765, 16.546], [8.198, 1.802, 19.828], [1.255, 6.857, 22.119], [2.907, 1.554, 19.843], [1.253, 10.358, 22.119], [9.499, 3.413, 19.815], [2.724, 10.358, 23.509], [9.269, 8.607, 23.875], [8.074, 10.276, 18.287], [4.624, 0.03, 16.6], [4.019, 1.608, 23.881], [3.984, 3.354, 21.924], [6.318, 5.468, 18.598], [6.504, 6.858, 22.121], [1.582, 5.105, 23.932], [0.14, 8.608, 22.405], [5.395, 5.105, 22.408], [0.411, 0.125, 18.276], [6.225, 4.921, 16.672], [5.062, 8.527, 20.328], [9.225, 10.358, 21.918], [4.772, 6.753, 18.153], [5.35, 1.54, 20.323], [6.829, 8.606, 23.935], [0.054, 6.368, 14.751], [8.093, 2.598, 17.068], [1.576, 1.611, 23.934], [8.124, 4.836, 19.397], [1.711, 5.042, 17.413], [7.558, 7.166, 18.592], [4.022, 5.106, 23.877], [9.269, 1.602, 23.878], [2.808, 7.652, 14.056], [5.968, 1.805, 12.771], [6.533, 0.368, 11.507], [8.767, 4.472, 15.287], [10.044, 5.534, 17.238], [5.32, 6.816, 15.457], [6.577, 4.849, 14.075], [9.861, 8.071, 17.729], [2.616, 2.073, 14.347], [1.916, 6.69, 18.569], [2.548, 8.745, 19.89], [5.871, 1.571, 16.551], [10.179, 8.59, 20.161], [4.298, 9.553, 11.219], [2.933, 5.744, 15.979], [5.044, 2.591, 14.409], [5.421, 7.918, 13.5], [1.84, 5.677, 14.261], [4.086, 7.298, 12.295], [6.684, 3.324, 15.572], [1.303, 8.726, 18.156], [8.047, 8.85, 16.78], [1.678, 8.623, 16.189]]}, "structure_after_r2SCAN": {"cell_angstrom": [10.5, 10.5, 29.0], "elements": "Si O O Si Si Si Si O O Si Si O Si O O O O O O Si O O Si O O O O Si O Si O Si O O O O O O Si O O O Si O Si O Si Si O Si O Si Si O O Si O O O O O O O Si O Si O O O O O O O O O Hf Hf Hf O O O Hf O Hf O Hf O Hf Hf Hf O O O Hf O O Hf Hf O O Hf Hf O O O Hf O O Hf O O Hf O O O O O Hf Hf O O Hf O O Hf O O Hf Hf O O O O O O O O O O O Hf O O O O Zr O O O Pm O O Pm O O O O O O O O Zr Zr Zr Zr Zr O", "tags": "00011000001101010111011001100101111101110100111110001101111001001010101012121222221222212211211211212121112211121121212211221222211121121121112211111111111111111111111", "positions_angstrom": [[0.76, 0.581, 5.758], [4.452, 4.374, 7.924], [8.65, 3.185, 6.647], [6.013, 4.909, 12.724], [9.952, 5.488, 10.022], [4.683, 7.5, 6.457], [5.706, 1.906, 5.85], [0.191, 9.733, 6.465], [2.17, 0.05, 5.106], [8.631, 1.666, 6.058], [7.291, 6.79, 10.595], [4.328, 7.208, 10.266], [9.533, 9.768, 7.607], [1.588, 9.804, 13.794], [4.379, 6.017, 5.845], [0.596, 4.766, 10.912], [1.183, 1.844, 6.683], [2.042, 0.36, 11.498], [8.656, 5.957, 10.927], [9.476, 0.926, 14.268], [5.341, 3.475, 5.586], [5.797, 10.082, 9.044], [9.927, 6.148, 15.671], [3.704, 10.429, 7.361], [3.813, 7.754, 7.813], [4.255, 1.471, 12.357], [10.415, 6.983, 9.504], [9.352, 4.511, 7.251], [2.787, 3.875, 5.947], [2.093, 4.77, 11.559], [4.206, 8.718, 5.467], [2.753, 9.152, 14.732], [10.252, 9.657, 9.068], [2.412, 6.278, 12.092], [10.694, 1.836, 14.921], [9.122, 10.222, 15.286], [7.197, 1.58, 5.308], [7.017, 8.394, 10.829], [3.158, 4.436, 8.965], [6.261, 3.569, 11.846], [8.646, 0.603, 7.3], [6.215, 6.083, 11.577], [1.56, 3.396, 6.895], [2.054, 3.38, 8.44], [3.175, 7.332, 9.19], [2.138, 3.959, 12.975], [0.489, 8.461, 9.899], [3.629, 0.547, 11.19], [2.065, 8.448, 9.564], [7.62, 7.162, 7.606], [9.89, 1.242, 5.065], [4.726, 0.668, 8.391], [6.104, 9.72, 10.604], [3.265, 4.168, 10.567], [8.622, 8.436, 7.603], [0.863, 10.096, 12.373], [7.064, 6.637, 9.018], [3.899, 1.186, 9.703], [4.559, 5.43, 13.285], [9.582, 4.357, 8.847], [0.354, 4.46, 6.616], [0.36, 8.838, 11.484], [4.675, 0.869, 5.131], [4.265, 4.461, 6.3], [10.066, 0.471, 12.797], [3.661, 10.243, 5.735], [2.462, 5.901, 8.887], [8.454, 5.859, 7.022], [3.634, 10.353, 17.883], [5.608, 1.663, 7.468], [8.133, 1.885, 13.981], [6.298, 7.531, 6.719], [5.673, 5.406, 20.149], [7.618, 1.828, 23.832], [6.076, 10.671, 18.31], [6.18, 1.827, 22.306], [10.462, 3.354, 16.164], [0.936, 5.322, 22.302], [7.292, 10.576, 22.019], [10.063, 5.321, 23.77], [4.766, 7.082, 21.827], [0.93, 1.827, 22.303], [6.505, 9.112, 16.227], [6.178, 8.828, 22.312], [4.764, 10.58, 21.824], [8.766, 10.576, 23.404], [10.025, 3.567, 21.819], [4.473, 7.273, 19.717], [8.768, 7.075, 23.404], [8.769, 3.572, 23.402], [0.878, 1.881, 20.21], [8.719, 7.205, 15.758], [4.807, 8.832, 23.784], [4.921, 3.421, 19.749], [6.477, 3.565, 18.536], [10.018, 7.077, 21.82], [4.72, 10.432, 19.742], [10.028, 6.965, 19.265], [2.366, 8.827, 23.831], [0.758, 5.357, 20.113], [3.516, 7.077, 23.409], [10.156, 0.275, 19.655], [7.301, 3.575, 22.011], [3.938, 10.278, 14.836], [3.442, 3.984, 18.482], [7.412, 1.704, 18.381], [2.052, 3.575, 22.011], [7.624, 5.323, 23.832], [2.484, 1.818, 18.182], [0.931, 3.273, 17.978], [1.842, 4.119, 15.57], [3.517, 3.575, 23.405], [3.524, 1.932, 16.508], [8.925, 2.028, 19.69], [2.045, 7.077, 22.018], [3.647, 1.749, 19.759], [2.043, 10.578, 22.018], [10.213, 3.637, 19.721], [3.513, 10.578, 23.408], [10.059, 8.827, 23.774], [8.715, 10.436, 18.272], [5.177, 0.218, 16.488], [4.808, 1.827, 23.78], [4.774, 3.573, 21.823], [7.02, 5.653, 18.489], [7.293, 7.078, 22.021], [2.372, 5.324, 23.831], [0.93, 8.828, 22.304], [6.184, 5.324, 22.307], [1.076, 0.324, 18.199], [6.872, 5.127, 16.57], [5.816, 8.736, 20.217], [10.015, 10.578, 21.817], [5.47, 6.937, 18.043], [6.106, 1.745, 20.218], [7.619, 8.826, 23.834], [0.643, 6.534, 14.676], [8.701, 2.786, 16.956], [2.366, 1.83, 23.833], [8.825, 5.057, 19.325], [2.354, 5.236, 17.388], [8.213, 7.386, 18.541], [4.812, 5.326, 23.776], [10.058, 1.822, 23.777], [3.213, 7.791, 13.972], [6.339, 1.859, 12.737], [6.771, 0.443, 11.394], [9.34, 4.667, 15.182], [10.668, 5.678, 17.13], [5.828, 6.934, 15.464], [6.975, 4.962, 14.001], [10.497, 8.24, 17.71], [3.133, 2.242, 14.33], [2.63, 6.879, 18.528], [3.28, 8.93, 19.857], [6.494, 1.73, 16.445], [10.948, 8.818, 20.081], [4.527, 9.624, 11.282], [3.548, 5.951, 15.954], [5.462, 2.689, 14.37], [5.822, 7.938, 13.456], [2.404, 5.741, 14.22], [4.436, 7.385, 12.282], [7.23, 3.47, 15.489], [1.96, 8.9, 18.154], [8.551, 8.98, 16.792], [2.263, 8.753, 16.191]]}, "notes_on_the_results": {"known_limit": "Where our DFT code holds a lanthanide's 4f shell in the core, it uses pslibrary's PAW files with an added f projector. That projector was set by agreement with VASP, so a repeat in VASP isn't wholly independent. "}, "run_times": ["melt and quench of 2 cells with the learned potential PET-MAD, 64 runs (167 atoms): 2,367 to 5,759 s each on 4 vCPUs (AMD EPYC, Intel Xeon).", "r²SCAN relaxation in our DFT code, 127 runs (167 atoms): 127 to 958 s each on 16 vCPUs (AMD EPYC, Intel Xeon).", "HSE06 single point in our DFT code, 4 runs (167 atoms): 510 to 1,216 s each on 16 vCPUs (AMD EPYC, Intel Xeon)."]}